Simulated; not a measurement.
{"material": "amorphous In₇₂Zn₁₇Al₁₁ oxide", "nominal_atomic_percent": {"Al": 4.55, "In": 29.81, "O": 58.59, "Zn": 7.04}, "how_its_cells_were_made": "The learned potential PET-MAD-S 1.6 cooled 6 melts of about 99 atoms (starting temperature 3000 to 3300 K) at 67 to 220 K/ps, with its pressure corrected to DFT's, to 45% of their starting temperature, and then to 300 K in a few ps. VASP, in r²SCAN+rVV10 without spin, then relaxed each glass's atoms and volume at 0 K. Springs kept the hot anions from pairing. So fast a quench leaves more disorder than a real glass has, and the composition may really crystallise or unmix.", "cells": 6, "density": {"method": "The volume that VASP's r²SCAN+rVV10 gave after the learned potential's quench.", "known_error": "It was 4% from the measured density (root mean square) in 45 oxide glasses and dense films.", "g_per_cm3": 6.35}, "thermal_conductivity": {"method": "Calculated by the harmonic theory of Allen and Feldman, in r²SCAN+rVV10 without spin, by our plane-wave PAW DFT code. That relaxed each cell's atoms again at its volume, to 0.003 eV/Å, and found its force constants by perturbation theory, at 500 eV and Γ. They were interpolated to 4×4×4 wavevectors, with the long-ranged forces of the Born charges. A mode's diffusivity sums its couplings to the others by the heat flux, and we gave that sum's delta function a Gaussian's standard deviation of 1 to 1.1 meV, which is four spacings of the lower half of the modes. The modes have Bose–Einstein statistics, and the structure is frozen at every temperature. Anharmonicity, the long free paths of sound waves, any electrons' heat and a film's interfaces are left out.", "known_error": "It usually reads low, and it failed its check on films. For about 55 bulk oxide glasses at room temperature, it gave a median 0.8 of the measured value, and 0.65 to 1.1 for eight in ten. About a quarter of those were measured as diffusivities, which we multiplied by our own heat capacities. For 19 oxide and nitride films the median was 0.8 too, but that range was 0.5 to 1.6, and it predicted the changes between one laboratory's films no better than assuming none. In–Zn and In–Ga–Zn oxides read 0.45 to 0.75, and no oxide of Hf or Zr could be checked. Other temperatures are nearly unchecked, and the cold values can be much lower still, as Si₃N₄'s was at 100 K.", "numerical_tests": "In tests on three to fourteen oxide cells each, other k-points, a higher cutoff or HSE06 moved the value at 300 K by under 2%. Twice the atoms moved Al₂O₃'s by 2%, and SiO₂'s by −1 ± 8%. VASP's force constants, with our own sum, agreed within 3% in two cells.", "cautions": ["Some of these results are doubtful; see the notes after them."], "at_300_k_w_per_m_k": 0.777, "its_standard_error_over_the_cells": 0.01, "by_cell_at_300_k_w_per_m_k": {"1": 0.819, "2": 0.758, "3": 0.776, "4": 0.739, "5": 0.81, "6": 0.759}, "thermal_diffusivity_at_300_k_mm2_per_s": 0.31, "by_temperature_w_per_m_k": {"100 K": 0.441, "150 K": 0.576, "200 K": 0.669, "250 K": 0.733, "300 K": 0.777, "400 K": 0.829, "500 K": 0.857, "600 K": 0.874}, "notes_on_the_results": {"cautions": ["In cell 1, the Bragg reflections are near or over our limit for a glass, so there may be some crystalline order."]}}, "minimum_thermal_conductivity": {"method": "Cahill and Pohl's formula, for comparison, with the speeds of sound from Voigt's averages of VASP's r²SCAN+rVV10 elastic constants. For those a learned potential proposed how the ions follow a strain.", "known_error": "For about 75 oxides and nitrides, the value at 300 K was a median 1.0 times the measured one, and 0.7 to 1.6 for eight in ten. Such cells' Young's moduli average about a fifth under the measured ones, so the speeds are probably a tenth low.", "longitudinal_and_transverse_speeds_km_per_s": [5.05, 2.51], "at_300_k_w_per_m_k": 0.91, "at_high_temperature_w_per_m_k": 1.0}, "thermodynamics": {"method": "Our harmonic sums over the same r²SCAN+rVV10 modes of our DFT code, at constant volume.", "known_error": "They weren't checked against measurements. They leave out anharmonicity, expansion, the glass transition and the configurational entropy.", "heat_capacity_j_per_g_k": {"100 K": 0.177, "150 K": 0.257, "200 K": 0.318, "250 K": 0.363, "300 K": 0.395, "400 K": 0.435, "500 K": 0.457, "600 K": 0.471}, "vibrational_entropy_at_300_k_j_per_k_and_mole_of_atoms": 21.8, "zero_point_energy_mev_per_atom": 62.6}, "vibrations": {"method": "Our sums over the same harmonic r²SCAN+rVV10 modes and Allen–Feldman diffusivities of our DFT code, with the cells pooled. A participation ratio is 1 where all atoms share a mode's energy equally.", "known_error": "They weren't checked against measurements. In four cells of various glasses, VASP's wavenumbers agreed within about 5 cm⁻¹ (root mean square). So small a cell describes the lowest band poorly, and overstates a localised mode's participation ratio.", "columns": ["per cent of the modes", "their mean diffusivity in mm²/s", "per cent of the conductivity at 300 K", "their mean participation ratio at Γ", "per cent of the infrared intensity at Γ, by the Born charges of every cell"], "by_wavenumber_per_cm": {"0 to 50": [1.9, 0.854, 6.8, 0.19, 0.4], "50 to 100": [9.7, 0.465, 18.4, 0.27, 1.2], "100 to 150": [12.2, 0.4, 19.5, 0.3, 2.3], "150 to 200": [9.6, 0.365, 13.6, 0.35, 4.8], "200 to 250": [8.4, 0.258, 8.2, 0.36, 6.0], "250 to 300": [6.2, 0.181, 4.0, 0.3, 6.7], "300 to 350": [6.9, 0.217, 5.0, 0.28, 10.9], "350 to 400": [6.8, 0.249, 5.4, 0.29, 11.9], "400 to 450": [6.9, 0.261, 5.3, 0.29, 16.6], "450 to 500": [6.8, 0.254, 4.7, 0.27, 12.0], "500 to 550": [6.7, 0.235, 3.9, 0.26, 8.6], "550 to 600": [6.0, 0.207, 2.8, 0.23, 5.4], "600 to 650": [5.0, 0.149, 1.5, 0.16, 3.6], "650 to 700": [3.1, 0.088, 0.5, 0.08, 2.9], "700 to 750": [1.9, 0.055, 0.2, 0.06, 2.3], "750 to 800": [1.1, 0.043, 0.1, 0.05, 2.2], "800 to 850": [0.7, 0.053, 0.1, 0.04, 1.8], "850 to 900": [0.2, 0.037, 0.0, 0.03, 0.5]}}, "dielectric_response": {"method": "Perturbation theory in r²SCAN+rVV10 by our DFT code, on a shifted 2×2×2 mesh, with the ions' part from the harmonic modes at Γ. One soft mode can dominate that part in a cell, so these are medians over every cell.", "known_error": "These weren't themselves checked against measurements. In 356 oxide cells both constants were a median 2% above those of a method in VASP, whose static constant erred by about 25% against measured oxides. That one was 1.6 to 1.8 times too high for five of nine films with much La or Zr, and only 0.4 to 0.6 of the four highest measured constants, those of Nb₂O₅, SrTa₂O₆, LaLuO₃ and a bismuth borate.", "electronic_dielectric_constant": 4.27, "static_dielectric_constant": 16.1, "mean_born_charges_e": {"Al": 2.81, "In": 3.23, "O": -2.11, "Zn": 2.12}}, "notes_on_the_results": {"remarks": ["3 of the 6 melts showed Bragg peaks at first, and ended amorphous only when cooled again, faster."]}, "run_times": ["r²SCAN+rVV10 relaxation, perturbation theory with a field and Allen–Feldman sums in our DFT code, 6 runs (99 atoms): 566 to 763 s each on 16 vCPUs (AMD EPYC)."]}